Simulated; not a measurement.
{"formula": "Re2C", "space_group": "P6_3/mmc", "property": "the elastic constants, and the bulk, shear and Young's moduli", "method": {"name": "small strains, starting from the crystal as relaxed in r²SCAN", "program": "our DFT code", "run_in": "r²SCAN", "as_run": ["Our DFT code strained the relaxed crystal, in r²SCAN."], "in_general": "The cell is strained slightly along each independent direction, its atoms are relaxed, and the elastic constants are read from the stresses, in the ground state's own method and magnetic order. The moduli are Hill's means for a dense polycrystal at 0 K. They say how a perfect crystal gives at first, and nothing of when it yields or breaks. Our DFT code, VASP or ABINIT gives the forces and stresses, and our own scripts fit the constants to them. Outside our DFT code they also relax the atoms, and they correct VASP's stress for its cutoff."}, "notes": ["Our DFT code strained the relaxed crystal, in r²SCAN."], "values": {"bulk_modulus_in_GPa": 426, "shear_modulus_in_GPa": 282, "Young's_modulus_in_GPa": 693}, "structure": {"cell": {"a": 2.846, "c": 9.848}, "sites": [["Re", "4f", "1/3", "2/3", 0.6083], ["C", "2c", "1/3", "2/3", 0.25]], "relaxed_in": "r²SCAN", "starting_structure": "a calculated one from the Materials Project"}, "notes_on_the_results": {"notes": ["Elastic constants in GPa (atoms relaxed under strains of about 2%, x along a and y in the plane of a and b): C₁₁ = 768, C₁₂ = 235, C₁₃ = 212, C₃₃ = 995, C₄₄ = 265.", "A polycrystal, by Hill's mean: bulk modulus 426 GPa, shear modulus 282 GPa, Young's modulus 693 GPa, Poisson's ratio 0.23."]}, "run_times": {"this_calculation": ["Our DFT code, r²SCAN relaxation in a fixed cell for the elastic constants, 2 runs (6 atoms, 4,032 k-points): 14 s (3 steps) and 63 s (5 steps) on 16 vCPUs (AMD EPYC).", "Our DFT code, r²SCAN relaxation in a fixed cell for the elastic constants, 2 runs (6 atoms, 4,032 k-points): 86 s (3 steps) and 97 s (4 steps) on 4 vCPUs (AMD EPYC).", "Together these used 33 vCPU-minutes."]}}